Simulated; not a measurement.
{"formula": "Gd3CuO6", "space_group": "P-1", "property": "dielectric response", "method": {"name": "r²SCAN finite displacements for the vibrations and the Born charges, by forces and Berry phases, and HSE06 perturbation theory for the electronic permittivity, at 0 K, in its magnetic order", "program": "dft", "known_error": "In our tests of this method on magnetic insulators in which HSE06 gave a value, most of them with a U, the electronic permittivity was typically 5% from the measured one (12 crystals, whose mean errors reached 10%), and the static one typically 7% (15, many measured at room temperature, whose mean errors reached 21%)."}, "notes": ["Perturbation theory here doesn't take r²SCAN with spin, so the electronic permittivity is HSE06's, on the same structure.", "The indices and the reflectance, at normal incidence, hold well below the gap and above the vibrations, and the polarisability is by Clausius and Mossotti's relation. A single permittivity is a mean over directions, and the single index and the reflectance follow from the mean electronic permittivity. The principal indices are listed lowest first, and the birefringence is their spread.", "Tensors have x along a and y in the plane of a and b, and a Born tensor is that of the atom at its site's listed position, with a row for each direction of the field. An element's sites are numbered in the structure's order.", "The listed frequencies are harmonic, at Γ and transverse, with each degenerate set given once. Stability away from Γ wasn't calculated.", "The remaining notes are on the crystal's structure and ground state.", "r²SCAN can choose the wrong magnetic order, or give one to a crystal that really has none."], "caution": "Some of these results are doubtful; see the notes after them.", "values": {"static_permittivity": 17.5, "electronic_permittivity": 4.71, "ionic_permittivity": 12.8, "refractive_index": 2.17, "principal_refractive_indices": [1.96, 2.206, 2.331], "birefringence": 0.371, "reflectance_below_the_gap": 0.136, "electronic_polarisability_Å3_per_formula_unit": 17.6, "static_permittivity_tensor": [[12.7, 0.1, -0.7], [0.1, 19.0, 4.1], [-0.7, 4.1, 20.8]], "electronic_permittivity_tensor": [[4.18, 0.14, -0.48], [0.14, 5.42, 0.01], [-0.48, 0.01, 4.55]], "born_charges_e": [{"site": "Gd1", "mean": 4.09, "tensor": [[4.46, 0.26, -0.57], [0.02, 3.41, -0.39], [-0.02, -0.67, 4.39]]}, {"site": "Gd2", "mean": 4.12, "tensor": [[3.62, -0.07, 0.19], [0.11, 4.77, 0.04], [0.11, 0.33, 3.97]]}, {"site": "Cu", "mean": 1.57, "tensor": [[0.9, 0.07, -0.44], [0.03, 2.45, 0.4], [-0.65, 0.34, 1.35]]}, {"site": "O1", "mean": -2.14, "tensor": [[-1.98, 0.19, 0.19], [0.3, -2.36, -0.51], [0.22, -0.31, -2.07]]}, {"site": "O2", "mean": -2.07, "tensor": [[-1.84, -0.33, -0.15], [-0.52, -2.6, 0.55], [-0.04, 0.31, -1.77]]}, {"site": "O3", "mean": -2.74, "tensor": [[-2.48, 0.04, 0.27], [0.09, -2.74, -0.08], [0.04, -0.16, -2.99]]}], "infrared_active_frequencies_cm-1": [73, 116, 153, 166, 188, 217, 315, 318, 343, 366, 374, 434, 474, 548, 633], "permittivity_that_each_adds": [3.25, 0.1, 0.86, 0.91, 1.45, 0.69, 1.87, 1.68, 0.29, 0.26, 0.06, 0.34, 0.61, 0.37, 0.08], "other_optical_frequencies_cm-1": [108, 111, 195, 231, 275, 345, 371, 404, 452, 496, 604, 613], "highest_polar_longitudinal_frequency_cm-1": 677}, "structure": {"cell": {"a": 3.682, "b": 5.452, "c": 6.823, "alpha": 91.61, "beta": 102.54, "gamma": 91.09}, "sites": [["Gd", "1a", 0, 0, 0], ["Gd", "2i", 0.3907, 0.4716, 0.728], ["Cu", "1b", 0, 0, 0.5], ["O", "2i", 0.1238, 0.796, 0.308], ["O", "2i", 0.1424, 0.2782, 0.3778], ["O", "2i", 0.4861, 0.7436, 0.9848]], "relaxed_in": "r²SCAN", "starting_structure": "a calculated one, made by putting other elements into a structure from the Materials Project or the Crystallography Open Database and relaxing it with the learned potential PET-OMat"}, "ground_state": {"method": "r²SCAN", "program": "dft", "energy_above_hull_meV_per_atom": 14, "magnetic_order": "antiferromagnetic"}, "notes_on_the_results": {"notes": ["Of the 12.8 that the ions add to the mean permittivity, 3.25 comes from the vibration at 73 cm⁻¹ (kinetic energy 78% Gd and 15% O), 1.87 from that at 315 cm⁻¹ (81% O and 11% Cu) and 1.68 from that at 318 cm⁻¹ (86% O). The polar vibrations' mean frequency, weighted by what each adds and taken over inverse squares, is 127 cm⁻¹.", "The lowest optical vibration's kinetic energy is 78% Gd and 15% O, and the highest one's 79% O and 20% Cu.", "Where the gap without exact exchange is narrow or closed, as it is here, HSE06's electronic permittivity can be far off.", "The structure's symmetry forbids piezoelectricity.", "For comparison, the crystal was relaxed again and calculated wholly in PBEsol. Its volume there is 2.2% smaller. That gives a mean electronic permittivity of 6.94 and a static one of 20.6, with the lowest vibration at 70 cm⁻¹. That relaxation, and any run in PBEsol with phonons or Berry phases, count in this record's times, but not in its values.", "The remaining notes are on the crystal's structure and ground state.", "At its size, the gap in r²SCAN is typically 20 to 40% too narrow, by our tests, and can be under half the real one."]}, "run_times": {"this_property": ["r²SCAN finite-difference Γ-point phonons with their ground state (20 atoms, 96 k-points, spin-polarised): 56 min on 16 vCPUs (AMD EPYC).", "r²SCAN single point with Berry-phase polarisation, 31 runs (20 atoms, 210 k-points, spin-polarised): 3.2 to 7.8 min each on 16 vCPUs, summing to 3.0 h.", "HSE06 single point (20 atoms, 36 k-points, spin-polarised): 83 s on 16 vCPUs (Intel Xeon).", "HSE06 DFPT permittivity and Born charges with their ground state (20 atoms, 36 k-points, spin-polarised): 40 min on 32 vCPUs (AMD EPYC).", "PBEsol single point (20 atoms, 36 k-points, spin-polarised): 20 s on 4 vCPUs (AMD EPYC).", "PBEsol single point, 2 runs (20 atoms, spin-polarised): 27 s (150 k-points) and 34 s (192 k-points) on 16 vCPUs (AMD EPYC).", "PBEsol relaxation (20 atoms, 72 k-points, spin-polarised, 6 steps): 24 s on 16 vCPUs (AMD EPYC).", "PBEsol single point with band energies, 2 runs (20 atoms, 150 k-points, spin-polarised): 30 s (bands at 14 k-points) and 49 s (bands at 246 k-points) on 16 vCPUs.", "PBEsol DFPT Γ-point phonons, permittivity and Born charges with their ground state (20 atoms, 96 k-points, 384-point k-mesh for the field's response in a reduced basis, spin-polarised): 26 min on 32 vCPUs (AMD EPYC).", "Together these used 100 vCPU-hours."]}}